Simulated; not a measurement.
{"formula": "LiAsF6·H2O", "space_group": "Imma", "property": "electric field gradients and quadrupole couplings", "method": {"name": "r²SCAN", "program": "dft", "known_error": "In our tests on 74 crystals, 83 quadrupole couplings of various elements lay typically 10% from the measured ones, and within 25% four times in five, though small ones can be far off."}, "notes": ["The gradients are for atoms at rest. Vzz is the tensor's principal value of largest size. A coupling is the size of eQVzz/h, for the isotope's tabulated quadrupole moment Q (Stone, IAEA, INDC(NDS)-0833, 2021). A site's number counts its element's sites in the structure's order.", "Our tests had no ²H. Where water or a CH₃, NH₃ or NH₄ group turns, a measured coupling is an average, and can be far smaller.", "The remaining notes are on the crystal's structure and ground state.", "The gap of a halide in r²SCAN is typically 25 to 35% too narrow, by our tests."], "caution": "Some of these results are doubtful; see the notes after them.", "values": {"sites": {"Li": {"Vzz_1e21_V_per_m2": -0.13, "asymmetry": 0.07, "isotope": "7Li", "quadrupole_coupling_size_MHz": 0.126, "highest_NQR_line_MHz": 0.063}, "H": {"Vzz_1e21_V_per_m2": 4.0, "asymmetry": 0.11, "isotope": "2H", "quadrupole_coupling_size_MHz": 0.276, "highest_NQR_line_MHz": 0.215}, "As": {"Vzz_1e21_V_per_m2": -2.09, "asymmetry": 0.27, "Vzz_axis": "towards a neighbouring F", "isotope": "75As", "quadrupole_coupling_size_MHz": 15.7, "highest_NQR_line_MHz": 7.95}, "O": {"Vzz_1e21_V_per_m2": -14.5, "asymmetry": 0.8, "isotope": "17O", "quadrupole_coupling_size_MHz": 8.97, "highest_NQR_line_MHz": 2.45}, "F1": {"Vzz_1e21_V_per_m2": 20.2, "asymmetry": 0.07}, "F2": {"Vzz_1e21_V_per_m2": 19.7, "asymmetry": 0.05}}}, "structure": {"cell": {"a": 7.406, "b": 10.491, "c": 6.13}, "sites": [["Li", "4c", 0.25, 0.25, 0.25], ["H", "8h", 0, 0.1766, 0.5142], ["As", "4a", 0, 0, 0], ["O", "4e", 0, 0.25, 0.418], ["F", "8h", 0, 0.0293, 0.7221], ["F", "16j", 0.1663, 0.1157, 0.035]], "relaxed_in": "r²SCAN", "starting_structure": "a measured one from the Crystallography Open Database"}, "ground_state": {"method": "r²SCAN", "program": "dft", "energy_above_hull_meV_per_atom": 0, "magnetic_order": "none"}, "notes_on_the_results": {"notes": ["By Löwdin's projections, As's p orbital along the axis of Vzz holds 0.56 electrons, and the two across it 0.56 each on average. These counts move charge from anions to cations, so they compare only between sites with like neighbours, and to about 0.03 electron. In our tests an imbalance of under 0.2 electron followed the gradient poorly.", "Where the asymmetry is near 1, Vzz's sign and axis say little."]}, "run_times": {"this_property": ["r²SCAN single point with electric field gradients (22 atoms, 160 k-points): 25 s on 4 vCPUs (AMD EPYC).", "r²SCAN single point (22 atoms, 160 k-points): 27 s on 4 vCPUs (AMD EPYC).", "Together these used 3.5 vCPU-minutes."]}}